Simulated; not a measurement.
{"formula": "Fr2PuO2Br4", "space_group": "P2_1/c", "property": "relaxed structure and formation energy", "method": {"name": "r²SCAN+U (U = 1 eV on Pu)", "program": "dft", "known_error": "On 18 oxides and halides of Np and Pu in our tests, each left out of the fit of its elements' energies, it missed measured formation enthalpies by 0.04 eV per atom on average, but, partly against estimated enthalpies, it put some halides 0.05 to 0.27 too low."}, "notes": ["DFT took every step of the relaxation. No distortion of lower symmetry was looked for, except any that an order of spins or orbitals brings, so the crystal may be unstable against one.", "The values with spin–orbit coupling rest on a further run, with no atom moved and the spins started along c. All the others leave it out.", "The hull is built from a list of measured and predicted phases of these elements, in the same method. Most of those were relaxed by a learned potential and then loosely by DFT, which in a few left the potential's cell as it was.", "The energies of the metals with a U, and of O₂, F₂ and Cl₂, each have a shift that is fitted to measured formation enthalpies.", "The density takes Pu's mass number as 244.", "A label such as Br1 counts that element's sites, in the structure's order.", "Our list of phases has no other structure of this formula, so none was compared.", "Nearly all the compounds of Fr from which the hull is built are copies of like elements' compounds, so a missing competing phase is likelier than usual.", "The moments on plutonium are the spins alone, without the orbital moment, which opposes the spin and is usually as large or larger. The real moments on plutonium, and their order, may be quite different, or they may vanish.", "Francium and plutonium have no stable isotopes, so this crystal is radioactive.", "The formation energy isn't corrected for spin–orbit coupling.", "In our tests on NpO₂ and PuO₂, the gap in r²SCAN+U was 0.9 to 1.4 eV too narrow (against the measured gaps in McCleskey et al., J. Appl. Phys. 113, 013515, 2013).", "r²SCAN+U can choose the wrong magnetic order, or give one to a crystal that really has none."], "caution": "Some of these results are doubtful; see the notes after them.", "structure": {"cell": {"a": 6.521, "b": 9.986, "c": 10.248, "beta": 105.07}, "sites": [["Fr", "4e", 0.3176, 0.1139, 0.6577], ["Pu", "2a", 0, 0, 0], ["O", "4e", 0.1968, 0.0993, 0.9631], ["Br", "4e", 0.1596, 0.0603, 0.278], ["Br", "4e", 0.2581, 0.7316, 0.5275]], "relaxed_in": "r²SCAN+U (U = 1 eV on Pu)", "before_relaxation": {"source": "a guess, made by putting other elements into another crystal's structure, with its cell estimated from like compounds, by learned potentials and a fit to DFT's volumes", "space_group": "P2_1/c", "cell": {"a": 6.631, "b": 10.032, "c": 10.127, "beta": 105.29}, "sites": [["Fr", "4e", 0.3115, 0.1148, 0.6596], ["Pu", "2a", 0, 0, 0], ["O", "4e", 0.1965, 0.1019, 0.9582], ["Br", "4e", 0.1718, 0.059, 0.2842], ["Br", "4e", 0.2645, 0.7283, 0.523]]}}, "values": {"formation_energy_eV_per_atom": -2.025, "energy_above_hull_meV_per_atom": 89, "band_gap_eV": 1.41, "gap_is_direct": false, "least_direct_gap_eV": 1.42, "density_g_per_cm3": 5.37, "volume_Å3_per_atom": 35.8, "magnetic_order": "ferromagnetic", "kind_of_order_is_decided_in_this_method": false, "net_moment_μB_per_formula_unit": 2.0, "band_gap_with_spin_orbit_eV": 1.34, "dimensions_of_bonding": 3, "is_polar": false, "nearest_neighbours_Å": {"Pu–O": 1.74, "Pu–Br": 2.83, "Fr–O": 3.42}, "neighbours": {"Fr": "2 O at 3.42 and 3.46 Å and 8 Br at 3.72 to 4.05 Å", "Pu": "2 O at 1.74 Å (180° apart) and 4 Br at 2.83 Å [PuO₂Br₄ octahedron, uneven bonds]", "O": "1 Pu at 1.74 Å and 2 Fr at 3.42 and 3.46 Å", "Br1": "1 Pu at 2.83 Å and 4 Fr at 3.72 to 3.79 Å", "Br2": "1 Pu at 2.83 Å and 4 Fr (1 at 3.85, 1 at 4.03 and 2 at 4.05 Å)"}, "lowest_mixture_of_other_formulas": [{"formula": "FrBr3", "space_group": "Pnma", "share_of_atoms": 0.444, "formation_energy_eV_per_atom": -1.069, "structure_is_by_analogy": true}, {"formula": "PuO2", "space_group": "Fm-3m", "share_of_atoms": 0.333, "formation_energy_eV_per_atom": -3.613, "structure_is_from": "the Materials Project"}, {"formula": "FrBr", "space_group": "Pm-3m", "share_of_atoms": 0.222, "formation_energy_eV_per_atom": -1.956, "structure_is_by_analogy": true}], "energy_above_that_mixture_meV_per_atom": 89}, "notes_on_the_results": {"notes": ["The lowest orders that were compared lie within 1 meV per magnetic atom of each other, so in this method the crystal would order only below about 10 K, if at all, unless other pairs of spins couple more strongly.", "The formation energy is relative to bcc Fr (a calculated form, as the solid has never been made), Pu's fitted energy, O₂'s fitted energy and solid Br₂.", "The relaxed crystal is itself among the listed phases, one built by analogy with a form of Cs₂UO₂Br₄.", "The magnetic order is undecided, since the lowest states are too close to rank with confidence.", "Occupations of the f shells' natural orbitals, out of 1 for each spin, with U = 1 eV on Pu: Pu, majority 0.99 × 2, 0.69, 0.38, 0.37, 0.13, 0.10 and minority 0.62, 0.27, 0.26, 0.10, 0.09, 0.04, 0.00. These 5f orbitals are found without spin–orbit coupling, which would mix them, so the real states are combinations of them.", "The electrons with a U may settle in several states, and this is the lowest that a search found in this cell.", "The band gap is indirect, from the zone-boundary point k = (0.5, 0, 0) to Γ. Both edges of the gap belong to the majority spin. The least direct gap within one spin lies at the zone-boundary point k = (0.5, 0, 0). Here k is in the reciprocal axes of the conventional cell."]}, "run_times": {"relaxation_and_ground_state": ["r²SCAN+U single point, with its SCF unconverged (18 atoms, 20 k-points, spin-polarised): 11 min on 4 vCPUs (Intel Xeon).", "r²SCAN+U single point, 9 runs (spin-polarised): from 28 s (18 atoms, 20 k-points, light settings) to 3.6 min (18 atoms, 20 k-points) on 16 vCPUs (Intel Xeon), summing to 9.3 min.", "r²SCAN+U single point, 5 runs (18 atoms): from 38 s (20 k-points, light settings) to 2.8 min (20 k-points, spin-polarised) on 4 vCPUs (Intel Xeon), summing to 7.3 min.", "r²SCAN+U search for the lowest filling of the orbitals, 2 runs (18 atoms, 4 k-points, spin-polarised, light settings): 59 s to 6.2 min each on 4 vCPUs (Intel Xeon).", "r²SCAN+U relaxation, 4 runs (spin-polarised): from 2.9 min (18 atoms, 60 k-points, 2 steps) to 12 min (36 atoms, 30 k-points, 2 steps) on 16 vCPUs (Intel Xeon), summing to 27 min.", "r²SCAN+U single point with band energies, 3 runs (18 atoms, spin-polarised): from 37 s (12 k-points, bands at 16 k-points) to 2.7 min (60 k-points, bands at 58 k-points) on 16 vCPUs (Intel Xeon), summing to 5.2 min.", "r²SCAN+U+SOC single point with band energies (18 atoms, 12 k-points, bands at 16 k-points): 9.3 min on 16 vCPUs (Intel Xeon).", "Together these used 15 vCPU-hours."]}}